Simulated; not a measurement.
{"formula": "HfTa2Mn9", "space_group": "R-3m", "property": "Bader charges", "method": {"name": "r²SCAN, with Bader's analysis of the density", "program": "our DFT code", "known_error": "In our tests on over 100 crystals, our DFT code's and VASP's mean charges of an element differed by 0.01 e in the median, and by about 0.3 e at most, in perchlorates, where our DFT code's match a calculation with all the electrons."}, "notes": ["Sites are numbered by element in the order of the structure's list, and are given only where an element's atoms differ by 0.05 e or more.", "A Bader charge is not an oxidation state: in a salt it's usually smaller, and in an alloy it also counts how the atoms share the space.", "Our own script averages the atoms' charges, and gives any maximum of the density on a bond between two like atoms of a non-metal or metalloid to those atoms.", "Electrons between the atoms, as in an electride, count as an atom's unless the density has a maximum there.", "The values leave out spin–orbit coupling.", "The remaining notes are on the crystal's structure and ground state.", "r²SCAN can give a metal moments that are too large, or that the real one lacks, and can choose the wrong order.", "r²SCAN's large moments on Mn made several metals' volumes over 5% too large in our tests."], "caution": "The crystal's structure or ground state is in some doubt; see the notes after the results.", "structure": {"cell": {"a": 4.994, "c": 24.101}, "sites": [["Hf", "3a", 0, 0, 0], ["Ta", "6c", 0, 0, 0.1417], ["Mn", "3b", 0, 0, 0.5], ["Mn", "6c", 0, 0, 0.3368], ["Mn", "18h", 0.1617, 0.8383, 0.2473]], "relaxed_in": "r²SCAN", "starting_structure": "a calculated one from the Alexandria database"}, "values": {"mean_charges_e": {"Hf": 1.48, "Ta": 0.65, "Mn": -0.31}, "charges_of_unlike_sites_e": {"Mn1": -0.3, "Mn2": -0.35, "Mn3": -0.3}, "mean_basin_volumes_Å3": {"Hf": 15.2, "Ta": 16.9, "Mn": 13.8}}, "ground_state": {"method": "r²SCAN", "program": "our DFT code", "energy_above_hull_meV_per_atom": 79, "magnetic_order": "antiferromagnetic"}, "notes_on_the_results": {"notes": ["The remaining notes are on the crystal's structure and ground state.", "In its magnetic order, a distortion strains the crystal by up to 1.3% and shifts atoms by up to 0.08 Å, which is averaged out in the structure that is given."]}, "run_times": {"this_property": ["Our DFT code, r²SCAN single point with Bader charges (24 atoms, 270 k-points, spin-polarised): 3.2 min on 16 vCPUs (AMD EPYC)."]}}